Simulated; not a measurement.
{"formula": "BaGa4Se7", "space_group": "Pc", "property": "an insulator's optical gap, which is its quasiparticle gap less the exciton's binding", "method": {"name": "G₀W₀ with the Wannier–Mott model, starting from the crystal as relaxed in r²SCAN+rVV10", "program": "dft", "as_run": ["Optical gap by G₀W₀, with the Wannier–Mott model in place of the Bethe–Salpeter equation, in the DFT code, from r²SCAN's states on its structure from r²SCAN+rVV10. Spin–orbit coupling, phonons and the ions' screening are left out."], "by_quantity": ["optical gap: G₀W₀ and the Wannier–Mott model, for the lowest exciton, which may be dark or indirect; with the binding by the Wannier–Mott model"], "in_general": "The lowest singlet exciton's binding energy is taken off G₀W₀'s gap from r²SCAN, which copper can make 1 eV too low. Spin–orbit coupling, phonons and the ions' screening are left out. The result missed 45 measured optical gaps above 3 eV by 0.4 eV on average, against HSE06's 0.8. It was 0.3 eV too high in d⁰ and f⁰ oxides under 5 eV, probably partly because our basis is incomplete, and averaged 0.3 too low above 5 eV. The DFT code calculates the quasiparticle levels and solves the equation. Our own scripts extrapolate both in k-points and basis, subtract the binding from the gap, and solve the Wannier–Mott model for an exciton that is too wide.", "caveats": ["No parameter was fitted to measurement, but r²SCAN is G₀W₀'s usual start here because it came nearest to measured gaps in tests, which may have included this crystal."]}, "notes": ["Optical gap by G₀W₀, with the Wannier–Mott model in place of the Bethe–Salpeter equation, in the DFT code, from r²SCAN's states on its structure from r²SCAN+rVV10. Spin–orbit coupling, phonons and the ions' screening are left out."], "caution": "Some of these results are doubtful; see the notes after them.", "structure": {"cell": {"a": 7.648, "b": 6.523, "c": 14.711, "beta": 121.09}, "sites": [["Ba", "2a", 0, 0.1457, 0], ["Ga", "2a", 0.0737, 0.3431, 0.3194], ["Ga", "2a", 0.3287, 0.1359, 0.8219], ["Ga", "2a", 0.558, 0.3351, 0.3059], ["Ga", "2a", 0.5669, 0.4896, 0.0471], ["Se", "2a", 0.2387, 0.3928, 0.5048], ["Se", "2a", 0.2366, 0.481, 0.7373], ["Se", "2a", 0.4673, 0.0097, 0.2231], ["Se", "2a", 0.5622, 0.1339, 0.0082], ["Se", "2a", 0.7492, 0.4696, 0.7429], ["Se", "2a", 0.7826, 0.3514, 0.4929], ["Se", "2a", 0.9968, 0.0041, 0.7672]], "relaxed_in": "r²SCAN+rVV10", "starting_structure": "a measured one from the Crystallography Open Database"}, "values": {"optical_gap_by_G₀W₀_and_the_Wannier–Mott_model_in_eV": "3.02 (with the binding by the Wannier–Mott model)", "energy_of_the_lowest_direct_exciton_by_G₀W₀_and_the_Wannier–Mott_model_in_eV": 3.02, "excess_of_the_least_direct_gap_over_the_band_gap_by_G₀W₀_before_the_exciton_in_eV": 0, "binding_energy_of_the_exciton_that_the_optical_gap_counts_in_eV": "0.06 (by the Wannier–Mott model)", "band_gap_by_G₀W₀_before_the_exciton_in_eV": 3.08, "is_found_to_have_a_dark_or_weak_lowest_exciton_with_no_bright_line_within_0.4_eV_(counted_as_no_if_its_brightness_isn't_calculated)": false}, "notes_on_the_results": {"notes": ["Band gap by G₀W₀: 3.08 eV, direct, at Γ.", "The bands' curvature at r²SCAN's least direct gap suggests, by its mean over directions, an exciton with a radius of 23 Å, too wide for the equation's k-meshes, so the equation wasn't tried. The Wannier–Mott model stands in, with r²SCAN's masses and an electronic permittivity of 6.36 by perturbation theory. It gives a binding energy of 0.06 eV. The model is solved variationally, with a hydrogen-like orbit that has its own radius along each axis, since a mean over directions would bind this exciton too weakly. The exciton's brightness isn't calculated.", "Optical gap: 3.02 eV, with a numerical error of about 0.07 eV."], "on_the_method": {"caveats": ["The bands' curvature at r²SCAN's least direct gap suggests, by its mean over directions, an exciton with a radius of 23 Å, too wide for the equation's k-meshes, so the equation wasn't tried. The Wannier–Mott model stands in, with r²SCAN's masses and an electronic permittivity of 6.36 by perturbation theory. It gives a binding energy of 0.06 eV."], "uncertainty_of_the_calculation": {"optical gap": "0.07 eV"}}}, "run_times": {"this_calculation": ["G₀W₀@r²SCAN quasiparticle energies with their ground state, 2 runs (24 atoms): 46 s (2 k-points, 1,742 bands, 105 eV screening cutoff) and 56 s (4 k-points, 1,601 bands, 100 eV screening cutoff) on 16 vCPUs (AMD EPYC).", "G₀W₀@r²SCAN quasiparticle energies with their ground state, 3 runs (24 atoms): from 56 s (8 k-points, 1,601 bands, 100 eV screening cutoff) to 4.6 min (2 k-points, 6,189 bands, 260 eV screening cutoff) on 60 vCPUs (AMD EPYC), summing to 7.6 min.", "G₀W₀@r²SCAN quasiparticle energies with their ground state (24 atoms, 2 k-points, 1,601 bands, 100 eV screening cutoff): 58 s on 4 vCPUs (Intel Xeon).", "r²SCAN+rVV10 single point with band energies (24 atoms, 18 k-points, bands at 1 k-point): 42 s on 4 vCPUs (Intel Xeon).", "r²SCAN single point (24 atoms, 18 k-points): 35 s on 4 vCPUs (Intel Xeon).", "r²SCAN single point (24 atoms, 64 k-points): 21 s on 16 vCPUs (AMD EPYC).", "r²SCAN single point with band energies, 3 runs (24 atoms): from 18 s (18 k-points, bands at 13 k-points) to 45 s (64 k-points, bands at 53 k-points) on 16 vCPUs (AMD EPYC), summing to 1.7 min.", "r²SCAN DFPT permittivity and Born charges with their ground state (24 atoms, 36 k-points, 480-point k-mesh for the field's response in a reduced basis): 8.9 min on 32 vCPUs (AMD EPYC).", "Together these used 14 vCPU-hours."]}}